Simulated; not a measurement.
{"material": "amorphous SiO₂", "defect": "interstitial Ti", "method": "These results are calculated by density functional theory, in the hybrid HSE06 unless a key names another functional. The film is modelled by 6 periodic cells, with no surface, which were chosen from 12 for a low energy, a wide gap and few dangling bonds. First the learned potential PET-MAD-S 1.6 quenched them from the melt at about 80 K/ps, with springs to keep hot anions from pairing. r²SCAN then aged each by keeping whichever of over 100 local disturbances lowered it, and r²SCAN+rVV10 relaxed it to zero stress. Plain r²SCAN then relaxed its atoms once more. Each site is a random hollow of a cell. The film only relaxes about the defect, and isn't melted or annealed with it, so an impurity that was there during growth may be bonded otherwise. The search can move the defect by a bond or more, and to another place at each charge. Our plane-wave PAW DFT code relaxed each charge at fixed volume and spin, first in r²SCAN (500 eV) from distorted starts and from the neighbouring charges' structures, and then in HSE06 (450 eV) from the best of those, at the k-point (¼, ¼, ¼), with Γ too for the band edges. Spin–orbit coupling and zero-point motion are left out. Charged cells have Kumagai and Oba's correction, and vertical levels that of Gake et al., both in our own code, with the film's dielectric constants from perturbation theory in r²SCAN, at Γ in one to three of its cells.", "known_error": "In our tests, mostly on vacancies, H and main-group guests in oxides and nitrides, a site's thermodynamic level in HSE06 moved by 0.05 eV in VASP at the same structures (root mean square), by 0.2 in a cell four times as large, and by 0.2 with 60% more starts, which moved a mean of six sites by 0.1. Most hardly moved, and a few by 1 eV or more. Those starts moved HSE06's vertical levels by 0.4 eV, and formation energies in both HSE06 and r²SCAN by 0.2, apart from two sites in Si₃N₄. Where we compared them, HSE06's gaps of such cells lay from about 1.5 eV under measured ones (SiO₂ and AlN) to about 1 over (Nb₂O₅), so whether a level near an edge is in a real film's gap isn't settled.", "check_against_measurements": "In HSE06, eleven vertical levels in amorphous oxides were 0.9 eV from measured absorption, photoemission and detrapping energies (root mean square), which misses our bar of 0.6, though an absorption also has the attraction that these leave out. The error in a change was 1.2 eV, against 2.1 for predicting none. HSE06's thermodynamic levels in two silicate glasses failed against redox potentials in melts: under 80% of pairs were in order, and changes were worse than predicting none. A melt compensates each charge and these cells don't, and the errors follow the defect's charge, by about 1 eV for each unit.", "warnings": ["Some of these results are doubtful; see the notes after them."], "definitions": "A level is the Fermi level at which two relaxed charges are equal in energy, whatever barrier lies between them. A vertical level keeps the atoms of its first charge, and has no attraction between electron and hole. Each method's edges are its own highest filled and lowest empty levels of the same cell with nothing added. They can be tail states, and they and the film's own traps can lie on the miscoordinated atoms that a fast quench leaves. U is the level at which a charge gains an electron less that at which it loses one. It is given only at sites where every carrier is on or beside the defect, and the spin on the Ti changes in both steps with no bond between anions made or broken, so its mean needn't be the difference of the mean levels. A carrier counts as spread if under about half of it lies in a sphere of 15 atoms' volume. So small a cell can't hold a shallow, hydrogen-like state. A state with no unpaired electron is spin-restricted. Each method has its own state of each charge, which is the lowest that it found, except that one with a spread carrier has to be 0.7 eV lower to count, and one with a carrier trapped elsewhere 0.5 eV. Charges that weren't tried can be lower, as the film itself can trap further carriers. A bond is any contact within 0.45 Å of the covalent radii's sum that no third atom bridges at over 80°. Formation energies have the Fermi level at the method's own valence edge, and exchange atoms with ω-Ti. They leave out what the glass itself gained, where undoing the defect shows a gain. If the Ti held all the change, its formal valence would be the charge.", "charges_tried": ["+2", "+1", "0"], "charges_left_out_as_too_large_for_the_cell": ["+4", "+3"], "sites": 6, "levels": [{"charges": "+2/+1", "above_valence_edge_in_hse06_ev": {"mean": 4.18, "standard_deviation": 0.29, "sites": 6}, "below_conduction_edge_in_hse06_ev": {"mean": 3.32, "standard_deviation": 0.28, "sites": 6}, "above_valence_edge_by_site_in_hse06_ev": [4.57, 3.8, 3.9, 4.38, 4.26, 4.14], "above_valence_edge_in_r2scan_ev": {"mean": 3.13, "standard_deviation": 0.28, "sites": 6}}, {"charges": "+1/0", "above_valence_edge_in_hse06_ev": {"mean": 4.87, "standard_deviation": 0.56, "sites": 6}, "below_conduction_edge_in_hse06_ev": {"mean": 2.62, "standard_deviation": 0.53, "sites": 6}, "above_valence_edge_by_site_in_hse06_ev": [5.29, 5.34, 4.6, 4.77, 3.92, 5.3], "above_valence_edge_in_r2scan_ev": {"mean": 4.05, "standard_deviation": 0.57, "sites": 6}}, {"charges": "+2/0", "above_valence_edge_in_hse06_ev": {"mean": 4.52, "standard_deviation": 0.31, "sites": 6}, "below_conduction_edge_in_hse06_ev": {"mean": 2.97, "standard_deviation": 0.28, "sites": 6}, "above_valence_edge_by_site_in_hse06_ev": [4.93, 4.57, 4.25, 4.57, 4.09, 4.72], "above_valence_edge_in_r2scan_ev": {"mean": 3.59, "standard_deviation": 0.31, "sites": 6}}], "vertical_levels": [{"from_charge": "+2", "to_charge": "+1", "above_valence_edge_in_hse06_ev": {"mean": 5.38, "standard_deviation": 0.29, "sites": 6}, "below_conduction_edge_in_hse06_ev": {"mean": 2.11, "standard_deviation": 0.28, "sites": 6}, "above_valence_edge_by_site_in_hse06_ev": [5.68, 4.98, 5.57, 5.65, 5.15, 5.26]}, {"from_charge": "+1", "to_charge": "+2", "above_valence_edge_in_hse06_ev": {"mean": 2.9, "standard_deviation": 0.33, "sites": 6}, "below_conduction_edge_in_hse06_ev": {"mean": 4.59, "standard_deviation": 0.33, "sites": 6}, "above_valence_edge_by_site_in_hse06_ev": [3.05, 2.92, 2.81, 2.33, 3.33, 2.95]}, {"from_charge": "+1", "to_charge": "0", "above_valence_edge_in_hse06_ev": {"mean": 7.09, "standard_deviation": 0.2, "sites": 3}, "below_conduction_edge_in_hse06_ev": {"mean": 0.39, "standard_deviation": 0.18, "sites": 3}, "above_valence_edge_by_site_in_hse06_ev": [null, 7.26, 7.13, 6.88, null, null], "notes_on_hse06": ["At 3 of the 6 sites there is no value, as a carrier lay away from the defect, the orbital nearest the gap wasn't the defect's, the changed state wasn't found on it, or a calculation failed. The mean leaves such sites out."]}, {"from_charge": "0", "to_charge": "+1", "above_valence_edge_in_hse06_ev": {"mean": 3.3, "standard_deviation": 0.3, "sites": 6}, "below_conduction_edge_in_hse06_ev": {"mean": 4.19, "standard_deviation": 0.33, "sites": 6}, "above_valence_edge_by_site_in_hse06_ev": [2.9, 3.27, 3.13, 3.8, 3.31, 3.4]}], "u_by_charge_in_hse06_ev": {"+1": {"mean": 0.69, "standard_deviation": 0.65, "sites": 6}}, "states_in_hse06": [{"charge": "+2", "sites_by_where_its_carriers_lie": {"on or beside the defect": 6}, "sites_where_it_is_the_lowest_of_the_charges_tried_somewhere_in_the_gap": 6, "sites_by_unpaired_electrons": {"2": 6}, "sites_by_element_with_most_spin": {"Ti": 6}, "spin_on_the_added_Ti_where_the_state_has_unpaired_electrons": {"mean": 1.82, "standard_deviation": 0.02, "sites": 6}, "bonds_of_the_added_Ti": {"O": {"mean_number": 5.2, "mean_length_angstrom": 2.26}}, "formation_energy_in_r2scan_ev": {"mean": -4.23, "standard_deviation": 0.29, "sites": 6}}, {"charge": "+1", "sites_by_where_its_carriers_lie": {"on or beside the defect": 6}, "sites_where_it_is_the_lowest_of_the_charges_tried_somewhere_in_the_gap": 5, "sites_by_unpaired_electrons": {"3": 6}, "sites_by_element_with_most_spin": {"Ti": 6}, "spin_on_the_added_Ti_where_the_state_has_unpaired_electrons": {"mean": 2.59, "standard_deviation": 0.06, "sites": 6}, "bonds_of_the_added_Ti": {"O": {"mean_number": 3.8, "mean_length_angstrom": 2.34}}, "formation_energy_in_r2scan_ev": {"mean": -1.1, "standard_deviation": 0.16, "sites": 6}}, {"charge": "0", "sites_by_where_its_carriers_lie": {"on or beside the defect": 6}, "sites_where_it_is_the_lowest_of_the_charges_tried_somewhere_in_the_gap": 6, "sites_by_unpaired_electrons": {"2": 6}, "sites_by_element_with_most_spin": {"Ti": 6}, "spin_on_the_added_Ti_where_the_state_has_unpaired_electrons": {"mean": 1.76, "standard_deviation": 0.23, "sites": 6}, "bonds_of_the_added_Ti": {"O": {"mean_number": 2.7, "mean_length_angstrom": 2.14}, "Si": {"mean_number": 1.0, "mean_length_angstrom": 2.57}}, "formation_energy_in_r2scan_ev": {"mean": 2.95, "standard_deviation": 0.48, "sites": 6}}], "film": {"cells": 6, "atoms_in_a_cell": {"O": 72, "Si": 36}, "atoms_of_all_its_cells_by_number_of_bonds_in_r2scan": {"O": {"2": 432}, "Si": {"4": 216}}, "density_in_r2scan_rvv10_g_per_cm3": 2.26, "static_dielectric_constant_in_r2scan": 3.8, "electronic_dielectric_constant_in_r2scan": 2.14, "gap_in_hse06_ev": 7.49, "gap_in_r2scan_ev": 6.37, "cells_found_to_trap_one_hole_stably_with_nothing_added_in_hse06": "2 of 6", "cells_found_to_trap_one_electron_stably_with_nothing_added_in_hse06": "1 of 6"}, "notes_on_the_results": {"warnings": ["HSE06 often shares a hole between two O in silica, as at five of our six sites of Al there, where spin resonance finds it on one."]}, "run_times": ["a batch of r²SCAN relaxations in our DFT code, 122 runs (108 to 109 atoms): 15 to 1,427 s each on 16 vCPUs (AMD EPYC, Intel Xeon).", "a batch of r²SCAN single points in our DFT code, 6 runs (108 atoms): 9 to 12 s each on 16 vCPUs (AMD EPYC).", "a batch of HSE06 relaxations in our DFT code, 35 runs (108 to 109 atoms): 73 to 1,951 s each on 16 vCPUs (AMD EPYC).", "a batch of HSE06 single points in our DFT code, 12 runs (108 to 109 atoms): 28 to 1,140 s each on 16 vCPUs (AMD EPYC)."]}